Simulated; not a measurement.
{"material": "amorphous SiO₂/largely crystalline HfO₂ with an oxide layer of 75% Al and 25% Sc", "family": "dipole layers between amorphous silica and largely crystalline hafnia", "design": {"dopant": "Sc", "codopant": "Al", "share": 75}, "added_cations_1e14_per_cm2": {"Al": 5.44, "Sc": 1.81}, "method": "Learned potentials made this structure. NEP89 quenched the two films, and PET-MAD relaxed them, and then, with every mass set to 25 u, melted the middle of the stack at 5000 K, held it at 3200 K for 4.5 ps, cooled it to 1400 K in 9 ps and then to 100 K, and relaxed it. r²SCAN at 500 eV (PAW, Γ point, dipole correction) then relaxed it for up to 12 steps, towards 0.12 eV/Å. Atoms tagged 0 stayed where the potentials put them, and those tagged 2 moved as one body. The undoped stacks' and crystalline oxides' values were calculated beforehand in the DFT code, with the same PAW files. A threshold shift is the vacuum step of a blank, which is the same stack with a layer of HfO₂, less this stack's.", "check_against_measurements": "This method missed its check: for six elements, differences between mean shifts were 0.32 V off, where 0.25 was allowed and predicting no change gives 0.44. That supports a large change's direction, and not its size. The other quantities are unchecked. Measured with Al alone, in other stacks: +40 mV for each 10¹⁴/cm² (Suarez-Segovia et al., IEEE Electron Device Letters), and +0.12 V for 0.56 nm of its oxide (Zheng et al., IEEE Transactions on Electron Devices, 2022). Measured with Sc alone, in other stacks: −0.05 V for a whole film of its oxide, with fixed charge taken out (Adachi et al., ECS Transactions 11(4), 157, 2007).", "limits": "There is no silicon channel, gate metal or fixed charge, and the layer was put at the interface by hand. The potentials have no explicit long-range electrostatics. PET-MAD's energies favour large dipoles more than r²SCAN's do, so it probably exaggerates differences between layers. The slab's free faces can set its gap. The melt's height is fixed by an assumed volume for each oxide, which the added thickness mostly repeats.", "note": "This is one small glass. Its step scatters from glass to glass by 0.6 to 1.2 V, depending on the layer, so only the mean of many is a prediction. A state's shares are as the DFT code divides it among the atoms, and another division would give other shares.", "zero_of_the_shifts": "The blank only adds HfO₂ to HfO₂, which should shift nothing, yet its vacuum step lies 0.26 ± 0.05 V from that of the stack with no layer, for an unknown cause. So the zero of these shifts is unsure by about that much, and those from the blank were mostly more negative than the measured ones.", "threshold_shift_of_all_cells_V": {"mean": 0.098, "standard_error": 0.076, "cells": 128, "mean_from_the_stack_with_no_layer": 0.363}, "r2SCAN": {"vacuum_step_hafnia_less_silica_eV": -0.799, "slab_gap_eV": 4.388, "highest_filled_state_shares": {"O": 0.95, "Si": 0.01, "Hf": 0.03, "Al": 0.01, "Sc": 0.0}, "lowest_empty_state_shares": {"O": 0.4, "Si": 0.0, "Hf": 0.59, "Al": 0.0, "Sc": 0.01}, "threshold_shift_V": 0.345, "largest_force_left_eV_per_angstrom": 0.113, "dopants": {"Al": {"effective_coordination_number": 4.29, "oxygen_bond_angstrom": 1.815, "share_of_its_oxygens_on_Si": 0.54, "share_of_its_oxygens_on_Hf": 0.54}, "Sc": {"effective_coordination_number": 5.03, "oxygen_bond_angstrom": 2.115, "share_of_its_oxygens_on_Si": 0.27, "share_of_its_oxygens_on_Hf": 0.82}}, "Si_O_Si_bridges": 40, "oxygens_on_one_Si": 16, "O_O_bonds": 0}, "structure_from_the_learned_potentials": {"cell_angstrom": [10.5, 10.5, 29.0], "elements": "O O Si Si Si O O O Si O O Si O O Si O Si O Si Si O O O O O Si O Si O O O O Si O Si Si O O Si O O O O Si O O O O O O Si O O Si O O O O O O Si O Si O Si Si O O O Si Si O O O O O O O Hf O O Hf O Hf O Hf Hf O Hf O Hf Hf O O Hf O O O Hf O O O O O O Hf O O Hf O O Hf O O Hf O Hf O Hf O Hf Hf Hf O Hf O Hf O O O Hf O O O O O O O O O Hf O O Hf O O Al Sc O Sc O Al O O Al O O Al O O O O Al Al", "tags": "11100011100110011011101000011110000000100010011110101111001111101011100022111121112122111221121122212221122111211111211112212211121212112211111211111111111111111111", "positions_angstrom": [[3.99, 8.489, 10.149], [1.925, 2.54, 10.498], [2.213, 4.636, 14.214], [5.177, 0.056, 7.102], [10.236, 8.836, 7.488], [8.065, 0.122, 8.802], [4.088, 3.383, 12.123], [1.868, 10.429, 10.719], [8.888, 1.042, 15.311], [1.141, 4.42, 7.882], [4.697, 5.555, 5.922], [2.968, 0.053, 11.911], [10.287, 1.139, 9.853], [2.021, 5.082, 5.517], [1.091, 3.98, 6.316], [1.803, 4.293, 12.52], [6.458, 8.015, 13.418], [6.965, 6.523, 7.065], [9.315, 10.316, 9.79], [4.916, 4.778, 9.744], [1.162, 6.091, 9.849], [5.476, 10.496, 8.665], [8.096, 7.079, 9.506], [4.266, 1.364, 6.703], [8.49, 2.088, 7.073], [3.159, 6.142, 6.048], [2.283, 10.496, 5.732], [5.074, 9.742, 10.044], [9.9, 10.397, 14.854], [6.518, 7.072, 14.807], [5.099, 6.178, 10.547], [9.384, 10.019, 6.692], [2.674, 8.983, 6.246], [4.204, 9.258, 6.823], [2.622, 1.268, 6.716], [8.585, 3.684, 6.729], [8.774, 4.814, 7.909], [2.877, 6.382, 7.635], [1.429, 1.153, 9.754], [6.706, 0.15, 6.496], [2.934, 7.616, 5.364], [1.292, 8.655, 7.077], [2.58, 1.45, 12.752], [8.154, 0.487, 7.224], [1.854, 2.555, 6.137], [8.785, 9.423, 11.033], [3.291, 4.665, 9.54], [7.863, 0.472, 16.501], [5.875, 3.739, 10.527], [9.471, 7.399, 7.296], [5.724, 3.174, 12.049], [7.084, 4.106, 6.138], [7.522, 7.505, 12.261], [2.599, 2.883, 11.94], [4.378, 0.273, 11.094], [4.964, 7.678, 12.718], [10.009, 3.853, 5.883], [5.543, 4.683, 8.286], [2.812, 6.928, 11.948], [0.112, 6.485, 12.545], [7.767, 8.136, 10.762], [6.266, 1.676, 12.112], [4.253, 7.328, 11.258], [2.164, 1.002, 8.275], [0.226, 6.788, 14.106], [2.068, 5.464, 8.698], [9.641, 2.276, 16.066], [6.387, 8.942, 10.489], [7.875, 1.719, 14.254], [8.352, 6.4, 7.928], [6.032, 5.204, 6.812], [10.206, 9.215, 9.069], [9.414, 3.341, 21.992], [1.909, 10.202, 21.373], [2.068, 1.766, 19.707], [0.766, 5.293, 14.773], [4.66, 10.468, 16.869], [10.491, 8.33, 19.472], [3.351, 8.602, 21.821], [9.436, 6.15, 17.24], [9.732, 3.48, 18.297], [6.612, 9.725, 17.642], [9.993, 8.686, 23.636], [5.898, 3.702, 20.844], [1.939, 1.607, 23.298], [3.12, 1.566, 21.635], [8.722, 7.294, 18.706], [5.072, 5.744, 20.832], [6.708, 3.572, 15.177], [4.168, 3.384, 21.788], [8.726, 1.423, 21.787], [0.595, 10.391, 19.577], [3.328, 5.82, 14.291], [6.85, 4.758, 22.532], [5.992, 0.16, 20.76], [2.242, 10.142, 15.893], [9.805, 7.036, 21.75], [7.252, 7.749, 23.563], [5.976, 6.622, 22.611], [1.508, 7.844, 17.368], [9.92, 10.177, 21.496], [1.544, 3.558, 21.498], [2.02, 8.654, 23.452], [6.842, 2.05, 21.479], [9.488, 7.435, 14.869], [0.666, 6.928, 23.211], [1.763, 6.818, 21.513], [4.712, 1.696, 20.119], [5.571, 7.424, 19.546], [5.3, 4.048, 18.87], [1.932, 5.033, 23.521], [3.748, 0.9, 18.53], [2.377, 9.967, 18.58], [6.527, 9.599, 13.72], [0.522, 9.282, 16.068], [3.657, 6.306, 17.147], [8.759, 5.246, 21.752], [6.984, 6.193, 18.47], [0.864, 3.694, 19.428], [2.563, 3.245, 14.856], [1.511, 6.904, 19.27], [3.063, 5.178, 21.812], [0.551, 3.39, 23.192], [8.184, 4.938, 15.44], [8.422, 8.545, 22.158], [9.935, 1.425, 23.48], [3.455, 8.634, 17.075], [10.495, 5.538, 19.799], [3.595, 2.394, 17.185], [7.419, 10.339, 22.156], [3.629, 4.407, 17.715], [9.956, 5.216, 23.533], [9.775, 1.544, 19.918], [5.436, 8.394, 21.374], [7.52, 6.898, 21.083], [2.651, 5.008, 19.634], [3.981, 6.769, 22.873], [4.347, 0.026, 22.059], [5.33, 1.757, 14.733], [7.307, 8.715, 19.409], [8.753, 1.716, 18.028], [5.247, 4.686, 16.04], [7.332, 3.133, 17.278], [0.727, 10.275, 23.086], [8.068, 8.242, 17.005], [3.36, 7.76, 19.816], [7.0, 4.436, 18.406], [3.496, 1.455, 15.369], [10.264, 0.029, 17.724], [10.064, 4.335, 16.502], [7.725, 4.257, 20.047], [4.671, 6.341, 15.56], [7.219, 0.746, 19.019], [5.009, 9.814, 19.229], [3.067, 7.834, 13.724], [6.329, 4.043, 13.276], [1.534, 4.226, 17.567], [8.171, 6.747, 15.822], [3.018, 9.437, 13.003], [4.013, 8.018, 15.233], [1.379, 7.89, 14.446], [5.376, 8.038, 17.576], [1.387, 5.96, 11.536], [6.428, 0.847, 13.624]]}, "structure_after_r2SCAN": {"cell_angstrom": [10.5, 10.5, 29.0], "elements": "O O Si Si Si O O O Si O O Si O O Si O Si O Si Si O O O O O Si O Si O O O O Si O Si Si O O Si O O O O Si O O O O O O Si O O Si O O O O O O Si O Si O Si Si O O O Si Si O O O O O O O Hf O O Hf O Hf O Hf Hf O Hf O Hf Hf O O Hf O O O Hf O O O O O O Hf O O Hf O O Hf O O Hf O Hf O Hf O Hf Hf Hf O Hf O Hf O O O Hf O O O O O O O O O Hf O O Hf O O Al Sc O Sc O Al O O Al O O Al O O O O Al Al", "tags": "11100011100110011011101000011110000000100010011110101111001111101011100022111121112122111221121122212221122111211111211112212211121212112211111211111111111111111111", "positions_angstrom": [[4.027, 8.413, 10.061], [1.95, 2.473, 10.487], [2.263, 4.566, 14.125], [5.177, 0.056, 7.102], [10.236, 8.836, 7.488], [8.065, 0.122, 8.802], [4.13, 3.235, 12.095], [1.828, 10.358, 10.684], [8.925, 0.881, 15.074], [1.141, 4.42, 7.882], [4.697, 5.555, 5.922], [2.932, -0.034, 11.868], [10.28, 1.132, 9.844], [2.021, 5.082, 5.517], [1.091, 3.98, 6.316], [1.86, 4.225, 12.448], [6.463, 7.915, 13.339], [6.965, 6.523, 7.065], [9.308, 10.311, 9.792], [4.902, 4.713, 9.727], [1.143, 6.122, 9.798], [5.476, 10.496, 8.665], [8.1, 7.07, 9.484], [4.266, 1.364, 6.703], [8.49, 2.088, 7.073], [3.159, 6.142, 6.048], [2.283, 10.496, 5.732], [5.078, 9.698, 10.017], [9.923, 10.237, 14.593], [6.521, 6.938, 14.691], [5.144, 6.091, 10.537], [9.384, 10.019, 6.692], [2.674, 8.983, 6.246], [4.204, 9.258, 6.823], [2.622, 1.268, 6.716], [8.585, 3.684, 6.729], [8.774, 4.814, 7.909], [2.877, 6.382, 7.635], [1.419, 1.112, 9.743], [6.706, 0.15, 6.496], [2.934, 7.616, 5.364], [1.292, 8.655, 7.077], [2.563, 1.357, 12.737], [8.154, 0.487, 7.224], [1.854, 2.555, 6.137], [8.783, 9.408, 11.029], [3.266, 4.653, 9.549], [7.895, 0.29, 16.25], [5.829, 3.594, 10.41], [9.471, 7.399, 7.296], [5.757, 3.015, 11.923], [7.084, 4.106, 6.138], [7.54, 7.424, 12.198], [2.628, 2.795, 11.923], [4.336, 0.204, 11.056], [4.969, 7.621, 12.635], [10.009, 3.853, 5.883], [5.543, 4.683, 8.286], [2.83, 6.849, 11.852], [0.09, 6.337, 12.427], [7.78, 8.116, 10.736], [6.313, 1.521, 11.942], [4.273, 7.259, 11.18], [2.164, 1.002, 8.275], [0.231, 6.654, 13.975], [2.068, 5.464, 8.698], [9.686, 2.092, 15.858], [6.399, 8.92, 10.47], [7.904, 1.611, 14.062], [8.352, 6.4, 7.928], [6.032, 5.204, 6.812], [10.206, 9.215, 9.069], [9.424, 3.127, 21.724], [1.918, 9.987, 21.105], [2.102, 1.585, 19.466], [0.798, 5.191, 14.66], [4.685, 10.318, 16.629], [10.489, 8.114, 19.229], [3.361, 8.388, 21.553], [9.445, 5.969, 17.078], [9.714, 3.295, 18.068], [6.628, 9.54, 17.378], [10.003, 8.471, 23.368], [5.911, 3.471, 20.594], [1.949, 1.392, 23.03], [3.13, 1.351, 21.367], [8.706, 7.096, 18.541], [5.075, 5.538, 20.567], [6.713, 3.438, 14.997], [4.178, 3.169, 21.52], [8.735, 1.208, 21.519], [0.599, 10.17, 19.326], [3.371, 5.745, 14.181], [6.859, 4.544, 22.264], [6.007, -0.074, 20.495], [2.238, 10.024, 15.707], [9.815, 6.821, 21.482], [7.261, 7.534, 23.295], [5.986, 6.408, 22.343], [1.497, 7.687, 17.135], [9.929, 9.962, 21.228], [1.554, 3.343, 21.23], [2.03, 8.439, 23.184], [6.853, 1.826, 21.233], [9.5, 7.298, 14.742], [0.675, 6.714, 22.943], [1.772, 6.603, 21.245], [4.746, 1.483, 19.869], [5.551, 7.207, 19.271], [5.284, 3.831, 18.621], [1.941, 4.818, 23.253], [3.77, 0.736, 18.288], [2.378, 9.818, 18.344], [6.549, 9.49, 13.659], [0.535, 9.135, 15.842], [3.643, 6.156, 17.026], [8.768, 5.031, 21.484], [6.956, 5.991, 18.195], [0.85, 3.46, 19.196], [2.624, 3.181, 14.76], [1.502, 6.652, 18.997], [3.072, 4.964, 21.544], [0.561, 3.176, 22.924], [8.201, 4.79, 15.253], [8.431, 8.33, 21.89], [9.945, 1.211, 23.212], [3.443, 8.491, 16.953], [10.487, 5.305, 19.597], [3.583, 2.214, 16.963], [7.428, 10.124, 21.888], [3.624, 4.219, 17.469], [9.965, 5.002, 23.265], [9.831, 1.36, 19.666], [5.445, 8.179, 21.106], [7.542, 6.685, 20.793], [2.648, 4.796, 19.391], [3.991, 6.554, 22.605], [4.356, -0.188, 21.791], [5.345, 1.652, 14.541], [7.274, 8.528, 19.183], [8.77, 1.522, 17.795], [5.261, 4.57, 15.872], [7.324, 2.931, 17.032], [0.737, 10.061, 22.818], [8.085, 8.064, 16.833], [3.337, 7.574, 19.528], [6.973, 4.239, 18.15], [3.502, 1.277, 15.158], [10.263, -0.159, 17.492], [10.078, 4.162, 16.304], [7.719, 4.046, 19.773], [4.727, 6.271, 15.482], [7.24, 0.534, 18.766], [4.984, 9.594, 18.955], [3.09, 7.718, 13.621], [6.413, 3.913, 13.09], [1.508, 4.073, 17.346], [8.195, 6.574, 15.688], [3.017, 9.341, 12.937], [4.019, 7.914, 15.113], [1.387, 7.76, 14.27], [5.406, 7.838, 17.298], [1.409, 5.868, 11.46], [6.457, 0.726, 13.476]]}, "run_times": ["melt and quench of 2 cells with the learned potential PET-MAD, 64 runs (164 atoms): 2,439 to 7,395 s each on 4 vCPUs (AMD EPYC, Intel Xeon).", "r²SCAN relaxation, 128 runs (164 atoms): 96 to 941 s each on 16 vCPUs (AMD EPYC, Intel Xeon).", "HSE06 single point, 4 runs (164 atoms): 360 to 808 s each on 16 vCPUs (AMD EPYC, Intel Xeon)."]}